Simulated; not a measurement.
{"step": "HCHO* → HCO* + H*", "face": "ZrSi₂(021)", "about": "Part of a network of reactions for the thermal atomic layer deposition of ZrSi2 on itself. The slab was cut from the crystal at rev-vdW-DF2's lattice (a = 3.698, b = 14.789, c = 3.674 Å), and is 8.9 Å thick, with its lowest 56% of atoms held and Si outermost. In rev-vdW-DF2 it had the lowest surface energy, by only 2.8%, of 36 endings of 9 low-index faces that aren't polar, each in its smallest cell, at chemical potentials midway between those of the film's equilibria with its two neighbouring solids. In rev-vdW-DF2's tests of this slab with Cl, CO and an adatom, a finer k-mesh than the energies' moved an energy of adsorption by up to 0.02 eV (1.3%), a wider cell (where the site was the same) by 0.03 eV (2.3%), and more held layers by 0.10 eV (7.1%), where the percentages are of those energies' mean size. By rev-vdW-DF2's static energies this ending would take up more Si even at the film's Si-poor limit, so a lone fragment here binds to a face that would probably be partly covered.", "method": "Plane-wave PAW DFT in our DFT code. rev-vdW-DF2 made the structures and vibrations, from starts that learned potentials proposed, and r²SCAN+rVV10, optB88-vdW and RPBE are single points on those structures. optB88-vdW is close kin to rev-vdW-DF2, so their agreement shows little, and RPBE has no dispersion, so it binds large fragments too weakly. A star marks what is adsorbed. Each fragment is alone in its cell on a clean face, where a film that grows is crowded and rough. Energies are electronic, with no zero-point energy unless they say so. The slab is Zr18Si36, with its lowest 30 atoms held, in a cell of 0.92 nm² by 25 Å, with a dipole correction. Its k-mesh is 2×2 shifted for structures and 3×3 for energies, which are extrapolated from a Gaussian smearing of 0.2 eV. Each energy had a search for lower electronic states. rev-vdW-DF2's also tested for a magnet, and the other methods have spin only where it found one. Wavenumbers are with the slab held still, so by the reduced mass the stretch of a bond to one of its atoms is too low, by up to about half where that atom is much the lighter. Reactants and products are each at their lowest found, and apart, from runs that aren't among those timed here. Free molecules and solids were relaxed in rev-vdW-DF2 too, in cells and meshes of their own, and each method has one cutoff for them and the slab. Atoms count as bonded within 1.22 times the sum of their covalent radii plus 0.1 Å, and hollows of different stacking aren't told apart.", "search": "The learned potential PET-MAD began 18 scans and 40 guesses with the bonds half made, and refined the lowest, which it also tried at 24 other places. Another learned potential climbed from 32 copies of the lowest tops. DFT tried 3 of the lowest paths, and a lower one may exist. Moves between sites and conformers are taken to be faster than the step. One calculator jumped between all these structures, which is the likely cause of any warning on its trajectory's energy.", "known_errors": ["Against 15 barriers of small molecules on Ru, Rh, Ir and NiAl, derived from measurements (three are those of functionals that match molecular beams, one of them RPBE), the mean absolute error was 0.41 eV (46% of the mean size) in rev-vdW-DF2, 0.50 (55%) in r²SCAN+rVV10, 0.35 (39%) in optB88-vdW and 0.16 (18%) in RPBE. On average rev-vdW-DF2 put the 7 from the gas 0.56 eV (77%) too low, the 5 splittings on the surface 0.29 eV (31%) too low and the 3 recombinations 0.28 eV (22%) too high. In rev-vdW-DF2, 29 differences between them of over 0.2 eV (0.87 on average) were 58% off, and 86% had the right sign. So rev-vdW-DF2 missed our pass mark (0.2 eV and 25%, with differences under 50% off and 85% right in sign). RPBE met it. Trends between faces are barely tested. No measured case had a halogen, a precursor or a large ligand, or was on Mo or a silicide.", "A random 162 steps were searched again on PET-MAD alone, about three times as hard and from another seed. In rev-vdW-DF2 its top was over 0.1 eV lower (about 14% of a typical barrier) in 24, and that much higher in 11. Only 10 of the lower ones were converged saddles that lead to the products, and those were at most 0.5 eV lower.", "As a test of the program alone, VASP made r²SCAN+rVV10 single points on the same structures for 1099 steps of smaller fragments without spin. Its barriers differed from our DFT code's by a mean 0.004 eV (0.6% of their mean size), and by at most 0.03."], "outcome": "The top is a saddle that was converged on DFT's forces, with a negative curvature along its mode. DFT relaxations from its two sides gave the structures before and after it. Those could stop at 0.05 eV/Å, so either may be a shelf and no true minimum.", "top_above_the_reactants_eV": {"rev-vdW-DF2": 1.13, "r²SCAN+rVV10": 1.26, "optB88-vdW": 1.19, "RPBE": 1.29, "range": "0.16 eV, 13% of their mean size (0.13 eV without RPBE)"}, "top_above_the_free_molecule_eV": {"rev-vdW-DF2": -0.77, "r²SCAN+rVV10": -0.79, "optB88-vdW": -0.73, "RPBE": 0.04, "range": "0.83 eV, 142% of their mean size (0.06 eV without RPBE)", "signs": "differ, but only by RPBE's"}, "reaction_energy_eV": {"rev-vdW-DF2": 0.16, "r²SCAN+rVV10": 0.13, "optB88-vdW": 0.2, "RPBE": 0.23, "range": "0.10 eV, 56% of their mean size (0.07 eV without RPBE)", "signs": "agree"}, "rates": {"about": "By transition-state theory, at kT/h over the highest in free energy of the top and the two sides, with no tunnelling, diffusion or count of equivalent paths. Where two fragments meet, a constant is per site, and is to be multiplied by both coverages. The adsorbate's atoms vibrate harmonically on a rigid slab, with imaginary modes and those under 50 cm⁻¹ raised to that, which understates the entropy of what is loosely bound.", "°C": [200, 300, 400], "forward": {"rev-vdW-DF2_zero_point_change_to_the_top_eV": -0.16, "rev-vdW-DF2_prefactor_over_the_top_at_300_°C_per_s": "4.3e+12", "log10_rate_constant_per_s": {"rev-vdW-DF2": [2.3, 4.2, 5.5], "r²SCAN+rVV10": [0.9, 3.0, 4.5], "optB88-vdW": [1.6, 3.6, 5.0], "RPBE": [0.6, 2.8, 4.3], "range": [1.7, 1.4, 1.2], "range_without_RPBE": [1.4, 1.2, 1.0]}}, "backward": {"rev-vdW-DF2_zero_point_change_to_the_top_eV": -0.03, "rev-vdW-DF2_prefactor_over_the_top_at_300_°C_per_s": "4.0e+12", "log10_rate_constant_per_s": {"rev-vdW-DF2": [2.6, 4.4, 5.6], "r²SCAN+rVV10": [0.9, 3.0, 4.4], "optB88-vdW": [2.4, 4.2, 5.5], "RPBE": [1.7, 3.6, 5.0], "range": [1.7, 1.4, 1.2], "range_without_RPBE": [1.7, 1.4, 1.2]}}, "from_the_gas": {"about": "Of an ideal gas that is trapped at every collision, and then either leaves or takes this step, on 15 sites a nm².", "collisions_per_site_and_s_at_10_Pa": [15000.0, 13000.0, 12000.0], "log10_chance_per_collision": {"rev-vdW-DF2": [0.0, 0.0, 0.0], "r²SCAN+rVV10": [0.0, 0.0, 0.0], "optB88-vdW": [0.0, 0.0, 0.0], "RPBE": [-4.1, -4.1, -4.0], "range": [4.1, 4.1, 4.0], "range_without_RPBE": [0.0, 0.0, 0.0]}}}, "in_rev-vdW-DF2": {"apart": {"HCHO*": "C to 1 Si; O to 1 Zr", "HCO*": "C to 1 Si and 1 Zr; O to 1 Zr", "H*": "H to 1 Si and 1 Zr"}, "along_the_path": {"before": {"eV_against_the_top_on_the_structures_mesh": -0.52, "parting_C1–H2_Å": 1.15, "bonded": "C to 1 Si and 1 Zr; H to 1 Zr; O to 1 Zr"}, "top": {"eV_against_the_top_on_the_structures_mesh": 0.0, "parting_C1–H2_Å": 1.63, "bonded": "C to 1 Si and 2 Zr; H to 1 Zr; O to 1 Zr"}, "after": {"eV_against_the_top_on_the_structures_mesh": -0.56, "parting_C1–H2_Å": 2.75, "bonded": "C to 1 Si and 1 Zr; H to 1 Si and 1 Zr; O to 1 Zr"}}, "at_the_top": {"bonds_to_the_slab_Å": {"C1–Si(s)": [1.96], "C1–Zr(s)": [2.55, 2.89], "H2–Zr(s)": [1.99], "O4–Zr(s)": [2.08]}, "own_bonds_Å": {"C1–H3": 1.11, "C1–O4": 1.35}, "bader_charge_e": -1.43, "bader_charges_e": {"C1": -0.17, "H2": -0.2, "H3": 0.05, "O4": -1.12}, "work_function_eV": {"clean": 4.95, "with_it": 4.84}, "d_band_centre_of_the_bonded_atoms_when_clean_eV": 1.31, "largest_move_of_a_slab_atom_Å": 0.33, "wavenumbers_cm-1": "1092i 174 237 335 381 519 797 963 1053 1224 1443 2904", "structure_Å": "C1 0.00 0.00 0.93; H2 0.53 -1.49 0.53; H3 -0.30 -0.35 1.94; O4 1.17 0.68 0.90; Zr(s) -0.62 -1.42 -1.09; Zr(s) 1.53 1.62 -0.92; Si(s) -1.39 1.09 0.09"}}, "notes": ["No barrier was sought between the gas and its adsorbed state."], "run_times": ["a search for a fragment's poses with the learned potential PET-MAD (58 atoms): 93 s on 16 vCPUs (Intel Xeon).", "a search for a step's saddles with the learned potential PET-MAD (58 atoms): 370 s on 16 vCPUs (Intel Xeon).", "rev-vdW-DF2 search for a saddle and its ends in our DFT code, with the learned potential PET-MAD choosing the steps (58 atoms): 294 s on 16 vCPUs (AMD EPYC).", "rev-vdW-DF2 relaxation of a slab in our DFT code (54 atoms): 18 s on 16 vCPUs (AMD EPYC).", "rev-vdW-DF2 single point on a slab in our DFT code, with a search for lower electronic states, 3 runs (54 to 58 atoms): 11 to 532 s each on 16 vCPUs (AMD EPYC, Intel Xeon).", "r²SCAN+rVV10 single point on a slab in our DFT code, with a search for lower electronic states, 2 runs (54 to 58 atoms): 80 to 105 s each on 16 vCPUs (AMD EPYC, Intel Xeon).", "optB88-vdW single point on a slab in our DFT code, with a search for lower electronic states, 2 runs (54 to 58 atoms): 24 to 50 s each on 16 vCPUs (AMD EPYC, Intel Xeon).", "RPBE single point on a slab in our DFT code, with a search for lower electronic states, 2 runs (54 to 58 atoms): 16 to 41 s each on 16 vCPUs (AMD EPYC, Intel Xeon).", "searches for saddles and their ends with a learned potential, and not DFT (58 atoms): 23 s on one shared H100.", "rev-vdW-DF2 force constants of an adsorbate by finite differences in our DFT code (58 atoms): 176 s on 16 vCPUs (AMD EPYC)."]}